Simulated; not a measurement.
{"property": "XPS core-level shifts at a defect", "host": "α-quartz SiO₂", "formula": "SiO2", "space_group": "P3_221", "defect": "P on a site of Si next to a vacancy of Si", "symbol": "P_Si–v_Si(-3)", "charge": -3, "series": ["Core-level shifts of P in α-quartz SiO₂", "Core-level shifts of the host's atoms around a guest on a site of Si next to a vacancy of Si in α-quartz SiO₂"], "method": "Every value is calculated by DFT, and not measured, in the plane-wave PAW program VASP 6.6.1. The cell has 144 sites, on a lattice from r²SCAN in our DFT code, with one mean-value k-point, a cutoff of 410 eV and the PAW files O, P_GW and Si_GW. The start is the lowest state of this charge in an earlier search of many sites, shapes and spins, in r²SCAN and HSE06. Its relaxation is in the meta-GGA r²SCAN, as a closed shell. That state's bonds, charges and core levels are used to choose at most three atoms, within 5.5 Å of the defect. On that structure, r²SCAN, the screened hybrid HSE06 and the GGA PBEsol give each one's binding energy as the difference of two total energies (ΔSCF), without and with a whole core hole. Its electron leaves the cell, the valence electrons relax, and the atoms and the other core electrons are held. The hole has no spin, and there is no spin–orbit coupling. Such an energy holds a constant of the PAW file, so only its shift is given, from a reference in the same supercell. Our own code aligns each cell with the perfect one by its far atoms' core levels, and takes out the potential of a charged defect's images, as Kumagai and Oba's point charges (Phys. Rev. B 89, 195205) in the crystal's calculated static permittivity. Bader charges are from critic2, with the smooth valence density summed in the whole density's basins, so they can differ from all-electron ones. The warm-ups start from neutral atoms' density, which in a charged cell draws a harmless warning from VASP's mixer (BRMIX).", "definitions": "A positive shift is to a higher binding energy. It's that between two peaks of one sample, with one Fermi level, in the limit of few defects. A defect that moves the Fermi level also moves all the peaks together, which isn't counted. A charged defect's own potential is counted, with no screening by free carriers or by a nearby defect of the other sign. The initial-state part is from the Kohn–Sham core level in the ground state, and the screening part is the rest, which is negative where the electrons screen the hole better than at the reference. The final state is the one that an SCF with a closed shell reached, and there are no satellites, widths or intensities. Few atoms lie beside a dilute defect, so a shift doesn't show that its peak could be seen. A small v is a vacancy.", "lab_check": "This method missed its lab check, whose mark was a mean miss of 25%. On 36 shifts of a host's atom with one or two known bonds changed, r²SCAN's mean miss was 0.63 eV, or 56% of the measured shifts' mean size (59% in HSE06 and 52% in PBEsol). Of the 34 that were measured at 0.3 eV or more, it gave 33 the right sign and 1 almost no shift, but it gave the smaller shift of Si–H in silicon the wrong sign. All are lines of O, C, Si, Ge or As, so no metal's line was checked, and none was measured at a lone defect in a bulk crystal. They are of the same bond at a surface, at an interface or in a film, where its strain, screening and charge differ. Our shift was too large in 13 of the 14 where our defect was charged (mostly O–H), and too small in 15 of the 22 where it was neutral. On 6 shifts between two forms of a guest, mostly in heavily doped or implanted samples, r²SCAN's mean miss was 2.55 eV (89%), with every sign right. Most of that miss is from two shifts in SiO₂ between forms of opposite charge, which it made about 2.5 times too large.", "known_error": "In our tests in r²SCAN, a cell about twice as large moved 35 shifts at 16 charged defects by a mean 0.02 eV (1.5% of their mean size) and at most 0.08, and 12 shifts at 6 neutral ones by a mean 0.04 eV (6%) and at most 0.15, at a deep defect in silicon. A cutoff of 600 eV with harder PAW files for the light elements moved 20 shifts by a mean 0.01 eV (0.7%). Like atoms' core levels in the perfect cells differ by up to 0.04 eV, and mostly by under 0.01, so a shift of under 0.1 eV means little. Searching 61 defects again, with three times the random moves, found a lower state at 7 of their 183 stable charges (4%).", "notes": ["In r²SCAN the core levels of the atoms far from P_Si–v_Si(-3) scatter by 0.21 eV, so its alignment is less sure, and any error in that moves all its shifts alike.", "In our tests on a few gas molecules, the frozen core of this PAW file for P made P 2p shifts about 8% larger than all-electron ΔSCF's in PySCF.", "In our tests on a few gas molecules, the frozen core of this PAW file for Si made Si 2p shifts about 10% larger than all-electron ΔSCF's in PySCF with bonds to F or Cl, and about 20% with bonds to O."], "lines": [{"line": "P 2p", "atom": "P4", "which": "the defect's own P", "neighbours_in_r²SCAN": "4 O at 1.46 to 1.60 Å", "Bader_charge_in_r²SCAN_e": 3.73, "against": "the line of P_Si(+1) in the same crystal", "shift_eV": {"r²SCAN": -4.47, "HSE06": -4.48, "PBEsol": -4.38}, "agreement_between_methods": "The three methods agree on the sign. They span 0.10 eV, or 2% of their mean size.", "parts_in_r²SCAN_eV": {"initial_state": -4.45, "screening": -0.02}, "alignment_and_images_included_in_r²SCAN_eV": -2.72, "reference_sites_in_r²SCAN": [{"neighbours": "4 O at 1.53 Å", "Bader_charge_e": 3.82}]}, {"line": "O 1s", "atom": "O6", "which": "the O whose bonds the defect changes most, or one of several such, which is on or near a site of its own, 1.5 Å from the nearest part of the defect", "neighbours_in_r²SCAN": "1 P at 1.46 Å", "Bader_charge_in_r²SCAN_e": -1.45, "against": "the line of O in the perfect crystal", "shift_eV": {"r²SCAN": -3.66, "HSE06": -3.65, "PBEsol": -3.58}, "agreement_between_methods": "The three methods agree on the sign. They span 0.08 eV, or 2% of their mean size.", "parts_in_r²SCAN_eV": {"initial_state": -3.41, "screening": -0.25}, "alignment_and_images_included_in_r²SCAN_eV": -2.08, "reference_sites_in_r²SCAN": [{"neighbours": "2 Si at 1.61 to 1.62 Å", "Bader_charge_e": -1.62}]}, {"line": "Si 2p", "atom": "Si14", "which": "the Si whose bonds the defect changes most, or one of several such, which is on or near a site of its own, 1.8 Å from the nearest part of the defect", "neighbours_in_r²SCAN": "5 O at 1.63 to 1.83 Å", "Bader_charge_in_r²SCAN_e": 3.25, "against": "the line of Si in the perfect crystal", "shift_eV": {"r²SCAN": -2.18, "HSE06": -2.19, "PBEsol": -2.17}, "agreement_between_methods": "The three methods agree on the sign. They span 0.02 eV, or 1% of their mean size.", "parts_in_r²SCAN_eV": {"initial_state": -1.97, "screening": -0.21}, "alignment_and_images_included_in_r²SCAN_eV": -1.99, "reference_sites_in_r²SCAN": [{"neighbours": "4 O at 1.61 to 1.62 Å", "Bader_charge_e": 3.23}]}], "structure_in_r²SCAN": {"shape": "One Si lies between the sites, with 4 O at 1.60 to 1.62 Å. One O lies between the sites, with 2 Si at 1.60 to 1.62 Å. One O lies between the sites, with 2 Si at 1.59 to 1.83 Å. One P lies on a 4-fold site of Si, with 4 O at 1.46 to 1.60 Å. A 4-fold site of Si is empty, 1.67 Å from the Si, 2.44 Å from the O and 5.19 Å from the O. A 4-fold site of Si is empty, 2.80 Å from the Si, 2.45 Å from the O and 2.68 Å from the O. A 2-fold site of O is empty, 1.73 Å from the Si, 1.15 Å from the O and 3.77 Å from the O. A 2-fold site of O is empty, 2.72 Å from the Si, 1.53 Å from the O and 1.48 Å from the O.", "largest_force_eV_per_Å": 0.03, "nearest_and_most_shifted_atoms": {"columns": "atom, x, y and z (Å from the defect's middle), Bader charge (e), and initial-state shift (eV; O 1s, P 2p and Si 2p) from its own site in the perfect crystal, or for one of the defect's own atoms from its reference", "rows": ["Si1 -0.673 -1.040 1.267 +3.24 -2.19", "O2 0.652 -0.524 0.525 -1.61 -2.53", "O3 1.512 1.532 -1.161 -1.60 -3.70", "P4 -2.307 2.310 -2.692 +3.73 -4.45", "Si5 1.677 0.678 0.167 +3.21 -2.70", "O6 -1.668 1.922 -1.441 -1.45 -3.41", "O7 -0.695 -2.655 1.341 -1.62 -2.15", "O8 -3.227 1.276 -3.437 -1.59 -0.93", "O9 -1.370 2.812 -3.857 -1.59 -1.05", "O10 -3.290 3.548 -2.430 -1.59 -0.89", "O11 -0.919 -0.511 2.776 -1.62 -2.20", "O12 -1.921 -0.503 0.377 -1.60 -2.49", "O13 1.133 -2.260 3.922 -1.55 -5.26", "Si14 2.411 2.160 -2.625 +3.25 -1.97", "O15 -1.093 -0.792 -2.575 -1.54 -5.76", "O16 1.755 3.663 -2.374 -1.61 -2.40", "O17 1.600 1.127 -3.598 -1.62 -2.77", "Si18 1.525 -3.701 4.300 +3.18 -3.35", "Si19 -0.086 -1.867 -3.014 +3.17 -3.85", "O20 3.371 2.830 -4.026 -1.60 -3.11"]}, "references": {"P_Si(+1)": "One P lies on a 4-fold site of Si, with 4 O at 1.53 Å."}, "primitive_cell_Å": ["4.9192 0.0000 0.0000", "-2.4596 4.2602 0.0000", "0.0000 0.0000 5.4160"], "supercell_matrix": [[-2, 1, 0], [-2, -3, 0], [2, 1, 2]], "nearest_image_Å": 13}, "run_times": ["r²SCAN relaxation in VASP, with core levels and a triplet's single point (143 atoms): 1,209 s on 16 vCPUs (AMD EPYC).", "r²SCAN relaxation of the perfect cell in VASP, with core levels and Bader charges (144 atoms): 271 s on 16 vCPUs (Intel Xeon).", "r²SCAN relaxation in VASP, with core levels, a triplet's single point and Bader charges (144 atoms): 1,030 s on 16 vCPUs (AMD EPYC).", "r²SCAN single point in VASP, and its Bader charges in critic2, 3 runs (143 to 144 atoms): 171 to 196 s each on 16 vCPUs (AMD EPYC, Intel Xeon).", "r²SCAN single points without a core hole and with each, in VASP, from a semilocal warm-up, 4 runs (143 to 144 atoms): 248 to 709 s each on 16 vCPUs (AMD EPYC, Intel Xeon).", "HSE06 single point without a core hole, in VASP, from a semilocal warm-up, 3 runs (143 to 144 atoms): 470 to 632 s each on 16 vCPUs (AMD EPYC).", "HSE06 single point with a core hole, in VASP, from a semilocal warm-up, 6 runs (143 to 144 atoms): 482 to 1,044 s each on 16 vCPUs (AMD EPYC, Intel Xeon).", "PBEsol single points without a core hole and with each, in VASP, from a semilocal warm-up, 4 runs (143 to 144 atoms): 152 to 478 s each on 16 vCPUs (AMD EPYC).", "PBEsol single point without a core hole, in VASP, from a semilocal warm-up (144 atoms): 74 s on 16 vCPUs (Intel Xeon)."]}